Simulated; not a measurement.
{"formula": "Ba10YBi9O30", "space_group": "P-1", "property": "electric field gradients and quadrupole couplings", "method": {"name": "r²SCAN", "program": "dft", "known_error": "In our tests on 74 crystals, 83 quadrupole couplings of various elements lay typically 10% from the measured ones, and within 25% four times in five, though small ones can be far off."}, "notes": ["The gradients are for atoms at rest. Vzz is the tensor's principal value of largest size. A coupling is the size of eQVzz/h, for the isotope's tabulated quadrupole moment Q (Stone, IAEA, INDC(NDS)-0833, 2021, and for Bi arXiv:2503.19488). A site's number counts its element's sites in the structure's order. The gradients are calculated with harder PAW data than usual, which can change the gradients at elements other than Bi by about a tenth.", "Spin–orbit coupling is left out, which can move the gradients at and beside Bi. In our tests it moved some heavy elements' by next to nothing, and Bi's in Bi₂Se₃ by over half."], "caution": "Some of these results are doubtful; see the notes after them.", "values": {"sites": {"Ba1": {"Vzz_1e21_V_per_m2": -5.21, "asymmetry": 0.63, "isotope": "137Ba", "quadrupole_coupling_size_MHz": 29.8, "highest_NQR_line_MHz": 15.8}, "Ba2": {"Vzz_1e21_V_per_m2": -5.58, "asymmetry": 0.72, "isotope": "137Ba", "quadrupole_coupling_size_MHz": 31.8, "highest_NQR_line_MHz": 17.2}, "Ba3": {"Vzz_1e21_V_per_m2": -5.87, "asymmetry": 0.57, "isotope": "137Ba", "quadrupole_coupling_size_MHz": 33.5, "highest_NQR_line_MHz": 17.6}, "Ba4": {"Vzz_1e21_V_per_m2": -5.98, "asymmetry": 0.37, "isotope": "137Ba", "quadrupole_coupling_size_MHz": 34.2, "highest_NQR_line_MHz": 17.5}, "Ba5": {"Vzz_1e21_V_per_m2": -5.76, "asymmetry": 0.83, "isotope": "137Ba", "quadrupole_coupling_size_MHz": 32.8, "highest_NQR_line_MHz": 18.2}, "Y": {"Vzz_1e21_V_per_m2": 1.06, "asymmetry": 0.71}, "Bi1": {"Vzz_1e21_V_per_m2": 1.22, "asymmetry": 0.35, "Vzz_axis": "at 55° to its shortest bond (to O)", "isotope": "209Bi", "quadrupole_coupling_size_MHz": 12.4, "highest_NQR_line_MHz": 2.05}, "Bi2": {"Vzz_1e21_V_per_m2": -1.84, "asymmetry": 0.41, "Vzz_axis": "at 56° to its shortest bond (to O)", "isotope": "209Bi", "quadrupole_coupling_size_MHz": 18.8, "highest_NQR_line_MHz": 3.09}, "Bi3": {"Vzz_1e21_V_per_m2": -1.46, "asymmetry": 0.57, "Vzz_axis": "at 58° to its shortest bond (to O)", "isotope": "209Bi", "quadrupole_coupling_size_MHz": 14.9, "highest_NQR_line_MHz": 2.42}, "Bi4": {"Vzz_1e21_V_per_m2": 1.05, "asymmetry": 0.72, "Vzz_axis": "at 37° to its shortest bond (to O)", "isotope": "209Bi", "quadrupole_coupling_size_MHz": 10.7, "highest_NQR_line_MHz": 1.71}, "Bi5": {"Vzz_1e21_V_per_m2": -1.05, "asymmetry": 0.92, "Vzz_axis": "at 47° to its shortest bond (to O)", "isotope": "209Bi", "quadrupole_coupling_size_MHz": 10.8, "highest_NQR_line_MHz": 1.66}, "O1": {"Vzz_1e21_V_per_m2": 8.16, "asymmetry": 0.15, "isotope": "17O", "quadrupole_coupling_size_MHz": 5.05, "highest_NQR_line_MHz": 1.51}, "O2": {"Vzz_1e21_V_per_m2": 10.8, "asymmetry": 0.01, "isotope": "17O", "quadrupole_coupling_size_MHz": 6.71, "highest_NQR_line_MHz": 2.01}, "O3": {"Vzz_1e21_V_per_m2": 10.9, "asymmetry": 0.01, "isotope": "17O", "quadrupole_coupling_size_MHz": 6.72, "highest_NQR_line_MHz": 2.02}, "O4": {"Vzz_1e21_V_per_m2": 10.9, "asymmetry": 0.02, "isotope": "17O", "quadrupole_coupling_size_MHz": 6.75, "highest_NQR_line_MHz": 2.02}, "O5": {"Vzz_1e21_V_per_m2": 7.95, "asymmetry": 0.05, "isotope": "17O", "quadrupole_coupling_size_MHz": 4.92, "highest_NQR_line_MHz": 1.48}, "O6": {"Vzz_1e21_V_per_m2": 11.0, "asymmetry": 0.06, "isotope": "17O", "quadrupole_coupling_size_MHz": 6.82, "highest_NQR_line_MHz": 2.04}, "O7": {"Vzz_1e21_V_per_m2": 10.8, "asymmetry": 0.06, "isotope": "17O", "quadrupole_coupling_size_MHz": 6.66, "highest_NQR_line_MHz": 2.0}, "O8": {"Vzz_1e21_V_per_m2": 10.9, "asymmetry": 0.0, "isotope": "17O", "quadrupole_coupling_size_MHz": 6.75, "highest_NQR_line_MHz": 2.02}, "O9": {"Vzz_1e21_V_per_m2": 7.81, "asymmetry": 0.04, "isotope": "17O", "quadrupole_coupling_size_MHz": 4.83, "highest_NQR_line_MHz": 1.45}, "O10": {"Vzz_1e21_V_per_m2": 10.9, "asymmetry": 0.0, "isotope": "17O", "quadrupole_coupling_size_MHz": 6.73, "highest_NQR_line_MHz": 2.02}, "O11": {"Vzz_1e21_V_per_m2": 11.0, "asymmetry": 0.01, "isotope": "17O", "quadrupole_coupling_size_MHz": 6.81, "highest_NQR_line_MHz": 2.04}, "O12": {"Vzz_1e21_V_per_m2": 11.0, "asymmetry": 0.05, "isotope": "17O", "quadrupole_coupling_size_MHz": 6.84, "highest_NQR_line_MHz": 2.05}, "O13": {"Vzz_1e21_V_per_m2": 10.9, "asymmetry": 0.05, "isotope": "17O", "quadrupole_coupling_size_MHz": 6.76, "highest_NQR_line_MHz": 2.03}, "O14": {"Vzz_1e21_V_per_m2": 10.7, "asymmetry": 0.01, "isotope": "17O", "quadrupole_coupling_size_MHz": 6.64, "highest_NQR_line_MHz": 1.99}, "O15": {"Vzz_1e21_V_per_m2": 10.9, "asymmetry": 0.01, "isotope": "17O", "quadrupole_coupling_size_MHz": 6.73, "highest_NQR_line_MHz": 2.02}}}, "structure": {"cell": {"a": 8.71, "b": 10.611, "c": 10.623, "alpha": 80.24, "beta": 66.13, "gamma": 66.17}, "sites": [["Ba", "2i", 0.0464, 0.301, 0.1007], ["Ba", "2i", 0.156, 0.8988, 0.2963], ["Ba", "2i", 0.2449, 0.5018, 0.5019], ["Ba", "2i", 0.3521, 0.0993, 0.6995], ["Ba", "2i", 0.4435, 0.7047, 0.9019], ["Y", "1a", 0, 0, 0], ["Bi", "1d", 0.5, 0, 0], ["Bi", "2i", 0.0998, 0.6023, 0.1987], ["Bi", "2i", 0.2, 0.2003, 0.3996], ["Bi", "2i", 0.2979, 0.8016, 0.6024], ["Bi", "2i", 0.4009, 0.4004, 0.7994], ["O", "2i", 0.0004, 0.8079, 0.1284], ["O", "2i", 0.036, 0.3327, 0.5931], ["O", "2i", 0.0679, 0.7672, 0.6165], ["O", "2i", 0.1323, 0.4287, 0.7868], ["O", "2i", 0.1615, 0.8702, 0.8094], ["O", "2i", 0.1941, 0.0059, 0.532], ["O", "2i", 0.2039, 0.3955, 0.2683], ["O", "2i", 0.2346, 0.535, 0.9918], ["O", "2i", 0.2634, 0.9742, 0.012], ["O", "2i", 0.3313, 0.6326, 0.1864], ["O", "2i", 0.3655, 0.0662, 0.207], ["O", "2i", 0.4008, 0.2058, 0.9318], ["O", "2i", 0.404, 0.5959, 0.67], ["O", "2i", 0.4344, 0.7337, 0.394], ["O", "2i", 0.4697, 0.1671, 0.4128]], "relaxed_in": "r²SCAN", "starting_structure": "a guess, made by putting other elements into another crystal's structure, and relaxing or resizing it with learned potentials"}, "ground_state": {"method": "r²SCAN", "program": "dft", "energy_above_hull_meV_per_atom": 0, "magnetic_order": "none"}, "notes_on_the_results": {"notes": ["By Löwdin's projections, Bi1's p orbital along the axis of Vzz holds 0.57 electrons, and the two across it 0.57 each on average; Bi2's p orbital along the axis of Vzz holds 0.57 electrons, and the two across it 0.57 each on average; Bi3's p orbital along the axis of Vzz holds 0.53 electrons, and the two across it 0.53 each on average. These counts move charge from anions to cations, so they compare only between sites with like neighbours, and to about 0.03 electron. In our tests an imbalance of under 0.2 electron followed the gradient poorly.", "Where the asymmetry is near 1, Vzz's sign and axis say little.", "The remaining notes are on the crystal's structure and ground state.", "At its size, the gap in r²SCAN is typically 20 to 40% too narrow, by our tests, and can be under half the real one."]}, "run_times": {"this_property": ["r²SCAN single point with electric field gradients (50 atoms, 72 k-points, 800 eV cutoff): 4.7 min on 16 vCPUs (AMD EPYC).", "r²SCAN single point (50 atoms, 72 k-points): 81 s on 16 vCPUs (AMD EPYC).", "Together these used 96 vCPU-minutes."]}}